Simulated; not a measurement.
{"formula": "InN", "space_group": "P6_3mc", "property": "a dopant's or impurity's charge states, levels and formation energy", "of": {"defect": "Ce on In's site"}, "series": ["Guests on In's site in InN (P6_3mc)", "Ce on In's site in different crystals"], "results": {"r²SCAN": {"method": {"name": "r²SCAN supercell at one k-point, searched from several starting structures in PBEsol, corrected for its size, and set against HSE06's band edges, with the energies of the states that are stable or nearly so from a larger supercell of 140 atoms at four k-points", "program": "VASP 6.6.1 for the supercells and the alignment of the band edges, and our DFT code for the host's permittivities, gap in HSE06 and competing phases, with our own scripts for the search, the relaxations and the size correction", "known_error": "Levels of a 4f shell weren't checked against measurement. In r²SCAN, Eu's lay 1.1 and 2.9 eV nearer the valence band, in two crystals, than an empirical model of spectra puts them. For impurities of all sorts it missed our pass mark in Ge, since it lacked over a fifth of the levels and it often mistook the change from one guest to another: 29 levels were 24% of the gap off on average, and mostly too high. The tests of the method as it's run here weren't blind: the calculation, and our rules for which values count, were refined after results on those cases had been seen, though nothing was fitted to them. Formation energies were checked only for 8 interstitial 3d metals in Si, and were 0.43 eV (16%) from measured ones on average, and mostly too low.", "formation_energies": "They are VASP's, all shifted by under 0.01 eV, which is our DFT code's difference from it on single points at a charge of +1, each with its own elements. That is because VASP's PAW files here are lighter."}, "values": {"host_band_gap_in_HSE06_eV": 0.68, "stable_charges": [1, 0], "further_charges_may_be_stable": true, "transition_levels": [{"charges": "+1/0", "rests_on": "a hydrogen-like model with r²SCAN's band mass", "above_valence_band_eV": 0.67, "below_conduction_band_eV": 0.01, "kind": "shallow donor"}], "formation_energy_with_fermi_level_at_valence_band_top_eV": {"+1": -0.81, "0": -0.14}, "formation_energy_with_fermi_level_in_mid_gap_eV": -0.47, "growth_for_these_energies": {"chemical_potentials_from_elements_at_0_K_eV": {"Ce": -3.43, "In": 0.0}, "in_equilibrium_with": ["elemental In", "solid Ce₃N₄ (structure by analogy)"]}}, "bader_charges": {"method": "Bader's partition of r²SCAN's density in our DFT code, on VASP's structures and spins, in units of e. They are usually much smaller than formal charges.", "by_the_cell's_charge": {"+1": {"guest": 2.07, "atom_that_it_replaces": 1.55, "nearest_neighbours": [{"element": "N", "count": 4, "mean_charge": -1.55, "in_the_perfect_crystal": -1.55}]}}}, "second_code": {"method": "Our DFT code repeated the stable states in r²SCAN as single points on VASP's structures and spins, with its own PAW files and its own energies of the elements. It then searched each for a lower electronic state, with the spin free and the atoms held. The structures, the band edges, any change in a larger supercell and any hydrogen-like estimate are taken from the first calculation, so those aren't checked.", "formation_energy_from_the_elements_in_mid_gap": {"VASP_eV": -3.9, "dft_eV": -3.9, "difference_as_percent": 0.0}, "search_by_charge": {"+1": "It found no state more than 0.05 eV lower."}}}, "HSE06": {"method": {"name": "HSE06 supercell at one k-point, with the atoms relaxed from where r²SCAN left them after a search in PBEsol, and corrected for its size, with r²SCAN's changes of energy in a larger supercell of 140 atoms at four k-points", "program": "Our DFT code, after the semilocal runs in VASP 6.6.1, with our own scripts for the search, the relaxations and the size correction", "known_error": "Levels of a 4f shell weren't checked against measurement. In r²SCAN, Eu's lay 1.1 and 2.9 eV nearer the valence band, in two crystals, than an empirical model of spectra puts them. For impurities of all sorts it missed our pass mark in Ge, since it lacked over a fifth of the levels and it often mistook the change from one guest to another: 30 levels were 24% of the gap off on average, and mostly too high. The tests of the method as it's run here weren't blind: the calculation, and our rules for which values count, were refined after results on those cases had been seen, though nothing was fitted to them."}, "values": {"host_band_gap_eV": 0.68, "stable_charges": [1, 0], "further_charges_may_be_stable": true, "transition_levels": [{"charges": "+1/0", "rests_on": "a hydrogen-like model with r²SCAN's band mass", "above_valence_band_eV": 0.68, "below_conduction_band_eV": 0.0, "kind": "shallow donor"}]}}, "DD-RSH-CAM": {"method": {"name": "DD-RSH-CAM supercell at one k-point, with the atoms relaxed from where r²SCAN left them after a search in PBEsol, and corrected for its size, with r²SCAN's changes of energy in a larger supercell of 140 atoms at four k-points", "program": "Our DFT code, after the semilocal runs in VASP 6.6.1, with our own scripts for the search, the relaxations and the size correction", "known_error": "Levels of a 4f shell weren't checked against measurement. In r²SCAN, Eu's lay 1.1 and 2.9 eV nearer the valence band, in two crystals, than an empirical model of spectra puts them. For impurities of all sorts it missed our pass mark in Ge, since it lacked over a fifth of the levels and it often mistook the change from one guest to another: 30 levels were 23% of the gap off on average, and mostly too high. The tests of the method as it's run here weren't blind: the calculation, and our rules for which values count, were refined after results on those cases had been seen, though nothing was fitted to them."}, "values": {"host_band_gap_eV": 0.68, "stable_charges": [1, 0], "further_charges_may_be_stable": true, "transition_levels": [{"charges": "+1/0", "rests_on": "a hydrogen-like model with r²SCAN's band mass", "above_valence_band_eV": 0.68, "below_conduction_band_eV": 0.0, "kind": "shallow donor"}]}}}, "agreement": "The functionals r²SCAN, HSE06 and DD-RSH-CAM agree that this defect can turn positive (a donor level), and that it is stable at a charge of +1 and 0. A level counts here however deep it is, and needn't dope the crystal. Further charges may be stable in each. The one level that can be compared is (+1/0): r²SCAN, HSE06 and DD-RSH-CAM make it shallow by the same hydrogen-like model, and differ by 1% of the gap. These results aren't independent: the hybrids start from r²SCAN's structures and spins, or from each other's, and try no other charge, and r²SCAN takes HSE06's band edges.", "formation_energy_from_the_elements_in_mid_gap": {"about": "The guest comes from its element at 0 K, and any atom that it replaces returns to its own, so no compound limits their chemical potentials. The Fermi level is in the middle of HSE06's gap, and each method has its own lowest charge there. The elements have r²SCAN's structures and magnetic orders in each method, but for weak moments and moves worth under 0.05 eV, and any change that r²SCAN found in a larger supercell is added in each. Unless it's noted otherwise, the r²SCAN and rev-vdW-DF2 values are VASP's, shifted by our DFT code's difference from it on single points in r²SCAN. The HSE06 value comes from the same code and supercells as its levels, with no dispersion forces. The rev-vdW-DF2 value comes from single points in VASP on r²SCAN's structures and spins, at each charge within 0.5 eV of the lowest in r²SCAN. HSE06's and rev-vdW-DF2's formation energies haven't been checked against measurements. HSE06's value rests on elemental Ce, and a hybrid is poorly suited to a metal with partly filled d bands.", "r²SCAN": {"program": "VASP, shifted towards our DFT code", "charge": 1, "energy_eV": -3.9}, "HSE06": {"program": "our DFT code", "charge": 1, "energy_eV": -4.48, "by_charge_with_fermi_level_at_valence_band_top_eV": {"+1": -4.82}}, "rev-vdW-DF2": {"program": "VASP, shifted towards our DFT code", "charge": 1, "energy_eV": -3.65}, "agreement": {"on_the_sign": "they agree", "spread_eV": 0.83, "spread_as_percent_of_the_mean_size": 21}}, "explaining_quantities": {"about": "These are for the first supercell, and the charges that came out stable, except those whose energy is only an estimate. Each functional relaxes from the last one's structure, and stops once it's predicted to gain under 8 meV more (16 in r²SCAN, after its first step), so distances may be a few hundredths of an Å off its own minimum, or still the last one's. One k-point can split bonds that should be equal, by as much as 6% for a soft centre in a narrow gap, and so a splitting of that size doesn't show a real distortion. A guest's move off its site may be false too. Orbitals are Kohn–Sham ones at the supercell's one k-point, which misses the band edges, and count from that functional's own valence-band top with no correction for the cell's charge, so they aren't transition levels. The nearest atoms needn't all be bonded.", "host_band_edges_on_r²SCAN's_structure_with_the_mean_potentials_aligned": {"r²SCAN": {"valence_band_top_eV": 0.0, "conduction_band_bottom_eV": 0.08}, "HSE06": {"valence_band_top_eV": -0.49, "conduction_band_bottom_eV": 0.19}}, "host_static_permittivity_in_HSE06_principal_values": [12.0, 12.0, 13.5], "r²SCAN": {"moments_and_shares": "within VASP's atomic spheres", "nearest_atoms_of_the_replaced_atom_Å": {"N": [2.16, 2.16, 2.16, 2.17]}, "by_charge": {"+1": {"nearest_atoms_Å": {"N": [2.23, 2.23, 2.23, 2.26]}, "guest_off_its_site_Å": 0.08, "largest_move_of_a_host_atom_Å": 0.1, "the_cell's_moment_μB": 0, "highest_filled_orbital": {"eV": -0.18, "percent_on_the_guest": 0}, "lowest_empty_orbital": {"eV": 1.12, "percent_on_the_guest": 93}}}}, "HSE06": {"moments_and_shares": "Hirshfeld's and Voronoi's, in our DFT code", "nearest_atoms_of_the_replaced_atom_Å": {"N": [2.16, 2.16, 2.16, 2.17]}, "by_charge": {"+1": {"nearest_atoms_Å": {"N": [2.2, 2.2, 2.2, 2.23]}, "guest_off_its_site_Å": 0.06, "largest_move_of_a_host_atom_Å": 0.08, "the_cell's_moment_μB": 0, "highest_filled_orbital": {"eV": -0.23, "percent_on_the_guest": 0}, "lowest_empty_orbital": {"eV": 1.94, "percent_on_the_guest": 5}}}}, "DD-RSH-CAM": {"moments_and_shares": "Hirshfeld's and Voronoi's, in our DFT code", "nearest_atoms_of_the_replaced_atom_Å": {"N": [2.16, 2.16, 2.16, 2.17]}, "by_charge": {"+1": {"nearest_atoms_Å": {"N": [2.19, 2.19, 2.19, 2.22]}, "guest_off_its_site_Å": 0.05, "largest_move_of_a_host_atom_Å": 0.08, "the_cell's_moment_μB": 0, "highest_filled_orbital": {"eV": -0.25, "percent_on_the_guest": 0}, "lowest_empty_orbital": {"eV": 2.12, "percent_on_the_guest": 2}}}}}, "structure": {"host": {"relaxed_in": "r²SCAN", "relaxed_by": "our DFT code", "cell": {"a": 3.547, "c": 5.722}, "sites": [["In", "2b", "1/3", "2/3", 0], ["N", "2b", "1/3", "2/3", 0.3794]], "starting_structure": "a measured one from the Crystallography Open Database"}, "defect_in_r²SCAN": {"supercell_vectors_Å": [[10.642, 0.0, 0.0], [5.321, 9.217, 0.0], [0.0, 0.0, 11.444]], "the_16_nearest_atoms_from_the_guest_by_charge_Å": {"+1": [["N", 0.01, 2.13, -0.64], ["N", 1.85, -1.06, -0.63], ["N", -1.85, -1.07, -0.64], ["N", 0.0, 0.0, 2.26], ["N", 0.0, -0.01, -3.39], ["In", 0.0, 2.09, -2.83], ["In", 1.82, -1.05, -2.82], ["In", -1.82, -1.06, -2.83], ["In", -3.59, 0.01, 0.09], ["In", -1.79, -3.11, 0.09], ["In", 1.8, 3.11, 0.09], ["In", -1.79, 3.12, 0.09], ["In", 3.6, 0.01, 0.09], ["In", 1.8, -3.11, 0.09], ["In", 1.79, -1.03, 2.98], ["In", -1.79, -1.03, 2.98]]}}}, "notes": {"on all the methods": ["Charges from +1 to −1 were calculated, in a supercell of 72 atoms whose images lie 10.6 Å apart. There, at one mean-value k-point, away from Γ, VASP relaxed 14 defect structures with PBEsol, and then, with r²SCAN, the best at each charge that the defect held. A relaxation stops, often at its first step in the second functional, once it is predicted to gain under 4 meV more in the first or 8 meV in the second (16 after its first step), and that gain is counted. One that runs out of steps may have up to 50 meV left. The size correction (after Kumagai and Oba) uses a static permittivity of 12.0 to 13.5 by axis, from our DFT code's perturbation theory with HSE06. That permittivity may not be converged. Of the structures in PBEsol, 4 began from random distortions, at a charge of +1. Where PBEsol left other forms near the best there, the lowest few were relaxed in r²SCAN too. That stage found no clearly lower state that is counted.", "With so narrow a gap in r²SCAN the bands are far from parabolic, so the band mass is rough, and so is a shallow level's depth.", "Only the nearest neighbours are listed, so longer bonds may be left out.", "Every value leaves out spin–orbit coupling.", "The host was relaxed with its symmetry kept. On a coarser k-mesh that both codes took, VASP's gap with the supercell's PAW files differs from our DFT code's in HSE06 by −0.010 eV (−1.4%), and in DD-RSH-CAM by +0.002 eV (+0.3%).", "DD-RSH-CAM's share of exact exchange comes from the electronic permittivity in HSE06, since r²SCAN nearly closes the gap, and wasn't made self-consistent. Fitted to the screening in the random-phase approximation on r²SCAN's bands, its inverse range is 1.35 Å⁻¹.", "The search can still miss a lower structure. In 91 settled defects of a random sample, twelve further random starting structures at each charge that they held lowered the least energy at some Fermi level by over 0.1 eV in 11, in r²SCAN's first supercell. The median of those falls was 0.4 eV (17% of the gap), and the largest 1.9 eV. Counting unstable charges too, 27 of 424 states fell by over 0.1 eV. This record's values include no such further random structures.", "To scale any error here, 0.1 eV is 15% of this crystal's gap in HSE06. The tests and other runs of ours that the methods' notes cite mostly used earlier builds of the programs."], "on r²SCAN": ["Its formation energy is below zero at every Fermi level, so either the crystal takes up this defect in bulk, or a competing phase that would limit it isn't listed.", "Aligned by the mean electrostatic potential, HSE06's valence-band top lies 0.49 eV below r²SCAN's, and its conduction-band bottom 0.11 eV above r²SCAN's, whose gap is 0.08 eV with the supercell's settings. Unless it is said below, a deep level stays put while those edges move, so its depth changes by that edge's shift.", "With r²SCAN, VASP also relaxed the states that are stable or nearly so in a larger supercell, of 140 atoms whose images lie 13.6 Å apart, and corrected them likewise. That changed their energies by +0.02 eV at +1. In that cell they and the perfect crystal were last relaxed with four k-points in place of one, which by itself changed their energies by up to 0.01 eV. The results include those changes, while the structures are the first cell's. Any other charge takes the change of the nearest one that was repeated. Counting from the valence-band top, the first cell alone gave (+1/0) shallow, under 0.01 eV from the conduction-band bottom by a hydrogen-like model.", "The level (+1/0) is shallow: no deeper state of its electron was found by a search that began in PBEsol, and a hydrogen-like model with a calculated band mass of 0.062 free-electron masses binds it by under 0.01 eV.", "At a charge of +1, it has 4 N at 2.23 to 2.26 Å, where In had 4 N at 2.16 Å.", "By these energies the crystal can't form from N₂ at 1000 K and 1 bar (−1.03 eV for N), so the growth that needs the least of that gas is taken, whether or not it is the best.", "Where Ce has a partly filled d or f shell, its levels are less sure, since r²SCAN misplaces such a shell. Spin–orbit coupling is left out, though it is strong in the f shell of Ce. At a charge of −1 the extra electrons spread widely from each of the search's usual starting structures that settled in PBEsol, whose conduction band lies too low. So four distorted starting structures were relaxed again at a k-point where that band lies 1.12 eV higher. None gave a settled structure with those electrons localised in the gap. A DX centre isn't ruled out.", "The chemical potentials rest on energies at 0 K in r²SCAN, by our DFT code, of the elements, the host and any competing phases, each relaxed within its symmetry and searched for lower magnetic states in small cells. Those phases were picked from lists of known and predicted crystals by earlier calculations and learned potentials' estimates, so one may have been missed. Unmeasured cells that seem to be only the host with a little of the guest weren't counted.", "The potentials depend on a compound of which our lists have no measured structure. If it isn't really so stable, the defect would usually cost less."], "on HSE06": ["Our DFT code then relaxed the perfect cell and two of the defect's structures in HSE06, on the same lattice. The perfect cell's atoms hardly moved. The valence-band top and the gap of 0.68 eV are HSE06's by our DFT code for the crystal's own cell, whose atoms were relaxed likewise, but on a k-mesh and with its symmetry kept. That hardly changed the gap.", "At each structure's end our DFT code searched for a lower electronic state, with the net spin free. The atoms were held in that search, so it can miss a state that is lower only once they have moved. For the states that count it found none more than 0.03 eV lower.", "With r²SCAN, VASP also relaxed the states that are stable or nearly so in a larger supercell, of 140 atoms whose images lie 13.6 Å apart, and corrected them likewise. That changed their energies by +0.02 eV at +1. In that cell they and the perfect crystal were last relaxed with four k-points in place of one, which by itself changed their energies by up to 0.01 eV. HSE06 wasn't run in that cell, and its energies at those charges are given the same changes. Any other charge takes the change of the nearest one that was repeated.", "As the Fermi level rises through the gap, the defect's charge goes from +1 to 0. (+1/0) is shallow: no deeper state of its electron was found, and a hydrogen-like model with a calculated band mass of 0.062 free-electron masses binds it by under 0.01 eV. No negative state was found to be stable in the gap.", "Counting from the valence-band top, the study from r²SCAN's energies, in the same gap, has (+1/0) shallow, under 0.01 eV from the conduction-band bottom by a hydrogen-like model.", "At a charge of +1, it has 4 N at 2.20 to 2.23 Å, where In had 4 N at 2.16 Å.", "The defect's own relaxation in HSE06 gained 0.03 eV at +1 and 0.01 eV at 0.", "Where Ce has a partly filled d or f shell, its levels are less sure, since its starting structures and spins come from semilocal functionals, and a hybrid too can misplace such a shell. Spin–orbit coupling is left out, though it is strong in the f shell of Ce. At a charge of −1 the extra electrons spread widely from each of the search's usual starting structures that settled in PBEsol, whose conduction band lies too low. So four distorted starting structures were relaxed again at a k-point where that band lies 1.12 eV higher. None gave a settled structure with those electrons localised in the gap. A DX centre isn't ruled out.", "A shallow level's depth isn't the hybrid's own, since the model takes the mass and permittivity that the study in r²SCAN used."], "on DD-RSH-CAM": ["Our DFT code then relaxed the perfect cell and two of the defect's structures in DD-RSH-CAM, on the same lattice. The perfect cell's atoms hardly moved. The valence-band top and the gap of 0.68 eV are DD-RSH-CAM's by our DFT code for the crystal's own cell, whose atoms were relaxed likewise, but on a k-mesh and with its symmetry kept. That hardly changed the gap. DD-RSH-CAM's share of exact exchange falls from 100% at short range to 14% at long range, which is the inverse of the crystal's electronic permittivity, and is half way between at 0.4 Å.", "At each structure's end our DFT code searched for a lower electronic state, with the net spin free. The atoms were held in that search, so it can miss a state that is lower only once they have moved. For the states that count it found none more than 0.03 eV lower.", "With r²SCAN, VASP also relaxed the states that are stable or nearly so in a larger supercell, of 140 atoms whose images lie 13.6 Å apart, and corrected them likewise. That changed their energies by +0.02 eV at +1. In that cell they and the perfect crystal were last relaxed with four k-points in place of one, which by itself changed their energies by up to 0.01 eV. DD-RSH-CAM wasn't run in that cell, and its energies at those charges are given the same changes. Any other charge takes the change of the nearest one that was repeated.", "As the Fermi level rises through the gap, the defect's charge goes from +1 to 0. (+1/0) is shallow: no deeper state of its electron was found, and a hydrogen-like model with a calculated band mass of 0.062 free-electron masses binds it by under 0.01 eV. No negative state was found to be stable in the gap.", "Counting from the valence-band top, the study from r²SCAN's energies, in HSE06's gap of 0.7 eV, has (+1/0) shallow, under 0.01 eV from the conduction-band bottom by a hydrogen-like model.", "At a charge of +1, it has 4 N at 2.19 to 2.22 Å, where In had 4 N at 2.16 Å.", "In DD-RSH-CAM some of the charge is in a band at a charge of 0, so that state is left out.", "The defect's own relaxation in DD-RSH-CAM gained 0.06 eV at +1.", "Where Ce has a partly filled d or f shell, its levels are less sure, since its starting structures and spins come from semilocal functionals, and a hybrid too can misplace such a shell. Spin–orbit coupling is left out, though it is strong in the f shell of Ce. At a charge of −1 the extra electrons spread widely from each of the search's usual starting structures that settled in PBEsol, whose conduction band lies too low. So four distorted starting structures were relaxed again at a k-point where that band lies 1.12 eV higher. None gave a settled structure with those electrons localised in the gap. A DX centre isn't ruled out.", "These further numbers aren't settled. A state at a charge of 0 isn't counted, since some of the charge is in a band. If it is counted, then by DD-RSH-CAM's own states, at +1 and 0, (+1/0) lies 1.07 eV inside the conduction band. The energy of so spread an electron depends on the cell. At its one k-point, the perfect crystal's lowest empty level lies 1.47 eV above the conduction-band bottom, and the electron gains up to 0.24 eV by exchange with itself.", "A shallow level's depth isn't the hybrid's own, since the model takes the mass and permittivity that the study in r²SCAN used."]}, "run_times": ["HSE06 single point, with a search for lower states, in our DFT code (72 atoms): 283 s on 8 vCPUs (AMD EPYC).", "HSE06 relaxation, with a search for lower states, in our DFT code, 3 runs (72 atoms): 118 to 881 s each on 8 vCPUs (AMD EPYC).", "HSE06 band edges of the host in our DFT code (4 atoms): 7 s on 16 vCPUs (AMD EPYC).", "HSE06 relaxation of the host's own cell in our DFT code (4 atoms): 11 s on 8 vCPUs (AMD EPYC).", "DD-RSH-CAM single point, with a search for lower states, in our DFT code (72 atoms): 389 s on 8 vCPUs (AMD EPYC).", "DD-RSH-CAM relaxation, with a search for lower states, in our DFT code, 3 runs (72 atoms): 257 to 2,042 s each on 8 vCPUs (AMD EPYC, Intel Xeon).", "DD-RSH-CAM band edges of the host in our DFT code, 2 runs (4 atoms): 10 to 19 s each on 16 vCPUs (AMD EPYC, Intel Xeon).", "DD-RSH-CAM relaxation of the host's own cell in our DFT code (4 atoms): 12 s on 8 vCPUs (AMD EPYC).", "HSE06 single point of a reference in our DFT code, 2 runs (1 atoms): 24 to 41 s each on 8 vCPUs (AMD EPYC).", "r²SCAN single point, with a search for lower states, in our DFT code, 2 runs (72 atoms): 39 to 100 s each on 8 vCPUs (AMD EPYC, Intel Xeon).", "r²SCAN single point of a reference in our DFT code, 2 runs (1 atoms): 5 to 9 s each on 8 vCPUs (AMD EPYC)."]}